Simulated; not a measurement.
{"formula": "NaDyP2S6", "space_group": "P-1", "property": "refractive index and optical absorption", "method": {"name": "r²SCAN by independent particles, moved to HSE06's gap, without excitons, local fields, phonons or spin–orbit coupling", "program": "our DFT code", "known_error": "We have no test with 4f electrons held in the core, and in our tests on 54 other crystals with direct gaps over 1.2 eV, it missed the refractive index measured below the gap by 3% on average."}, "notes": ["Local fields, which are strong in a molecule or a molecular ion, would lower the index most along its bonds, and can halve the birefringence. The 4f electrons of Dy are held in the core, so every transition from or to them is missing, and the real crystal can absorb light below these onsets.", "The onsets share the error of HSE06's gap. In our tests on six semiconductors with 4f electrons in the core, HSE06's gap was narrower than the measured one, mostly an edge of absorption, by 0.35 eV on average and by up to 0.6.", "Coordinates of k are in the reciprocal axes of the conventional cell.", "The remaining notes are on the crystal's structure and ground state.", "Dy is calculated as trivalent, with its 4f electrons held in the core, so their moment and levels are left out. Its PAW file is pslibrary's, regenerated with an added f projector that was set by agreement with VASP.", "The gap in r²SCAN is usually too narrow, but the 4f levels that are left out, above all Pr's and Tb's, can really lie inside a wide gap, and make the real one narrower still."], "values": {"refractive_index_at_long_wavelengths": 2.29, "electronic_permittivity": 5.24, "refractive_index_at_589_nm": 2.39, "refractive_index_at_589_nm_by_polarisation": {"at 48° from b": 2.28, "at 38° from a": 2.37, "at 37° from c": 2.51}, "birefringence_at_long_wavelengths": 0.205, "birefringence_at_589_nm": 0.228, "abbe_number": 18, "onset_of_direct_absorption_at_1_per_μm_eV": 3.77, "onset_above_band_gap_eV": 0.2, "onset_of_direct_absorption_at_10_per_μm_eV": 4.21, "direct_absorption_at_589_nm_per_μm": 0, "efficiency_of_an_ideal_solar_cell_0.5_μm_thick_by_direct_absorption_percent": 0.4}, "structure": {"cell": {"a": 6.93, "b": 7.15, "c": 9.156, "alpha": 87.07, "beta": 87.99, "gamma": 87.8}, "sites": [["Na", "2i", 0.0309, 0.1026, 0.2231], ["Dy", "2i", 0.4778, 0.6189, 0.2482], ["P", "2i", 0.1481, 0.5391, 0.5283], ["P", "2i", 0.4341, 0.8925, 0.9354], ["S", "2i", 0.1481, 0.5339, 0.7492], ["S", "2i", 0.1966, 0.7895, 0.4275], ["S", "2i", 0.2063, 0.8, 0.0599], ["S", "2i", 0.3332, 0.3367, 0.451], ["S", "2i", 0.3575, 0.3175, 0.0616], ["S", "2i", 0.3719, 0.0195, 0.7411]], "relaxed_in": "r²SCAN", "starting_structure": "a guess, made by putting other elements into another crystal's structure, and relaxing or resizing it with learned potentials"}, "ground_state": {"method": "r²SCAN", "program": "our DFT code", "energy_above_hull_meV_per_atom": 0, "magnetic_order_without_4f_moments": "none"}, "notes_on_the_results": {"notes": ["Every transition is moved up by 0.63 eV, which makes the least direct gap 3.62 eV, as in HSE06. The band gap in HSE06 is 3.57 eV, and without phonons nothing is absorbed between the two.", "The transition across r²SCAN's least direct gap, at the zone-boundary point k = (0.5, 0, 0.5), is weak: its Kane energy 2|p|²/m is 0.21 eV, as a mean over polarisations. The first transition at that point whose mean Kane energy is 1 eV or more lies 1.09 eV higher.", "Some polarisation reaches 1 per μm at 3.67 eV, and at 3.95 eV all of them do, a spread of 0.28 eV. The first polarisation lies at 19° from a and the last at 21° from b, 83° apart.", "Up to 11 eV, the mean ε₂, smoothed by 0.1 eV, has peaks of 7.9 at 5.8 eV and 6.6 at 9.0 eV."]}, "run_times": {"this_property": ["Our DFT code, HSE06 single point with band energies (20 atoms, 24 k-points, bands at 5 k-points): 3.2 min on 32 vCPUs (Intel Xeon).", "Our DFT code, r²SCAN single point with independent-particle optics (20 atoms, 36 k-points, 18-point k-mesh for the optics, 161 bands, k·p interpolation between the k-points): 76 s on 16 vCPUs (Intel Xeon).", "Our DFT code, r²SCAN single point with independent-particle optics (20 atoms, 36 k-points, 1 k-point for the optics, 49 empty bands): 13 s on 16 vCPUs (Intel Xeon).", "Together these used 2.1 vCPU-hours."]}}